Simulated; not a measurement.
{"formula": "AuS", "space_group": "C2/m", "property": "effective masses", "method": {"name": "r²SCAN+rVV10 without spin–orbit coupling or phonons, as the bare bands' conductivity masses, averaged over each edge's carriers at 300 K", "program": "The DFT code and BoltzTraP2 26.3.1"}, "notes": ["The layers lie in the bc plane.", "A carrier's mass is the harmonic mean over directions.", "The distance to the next band is the least at one k-point, among the states within 0.1 eV of the edge.", "Spin–orbit coupling on its heavy atoms can change the masses markedly.", "Coordinates of k are in the reciprocal axes of the conventional cell."], "caution": "Some of these results are doubtful; see the notes after them.", "values": {"electron_mass_mₑ": 0.33, "electron_masses_by_direction_mₑ": {"at 29° from the normal to the ab plane": 0.22, "along b": 0.24, "at 29° from a": 3.0}, "electron_mass_within_layers_mₑ": 0.29, "electron_density_of_states_mass_mₑ": 1.1, "effective_density_of_conduction_states_at_300_K_per_cm3": 2.7e+19, "conduction_bottom_at": "near k = (0.98, 0.29, 0.01)", "distance_to_the_next_conduction_band_eV": 3.26, "hole_mass_mₑ": 0.71, "hole_masses_by_direction_mₑ": {"at 33° from the normal to the bc plane": 0.41, "along b": 0.87, "at 33° from c": 1.5}, "hole_mass_within_layers_mₑ": 0.86, "hole_density_of_states_mass_mₑ": 1.4, "effective_density_of_valence_states_at_300_K_per_cm3": 4e+19, "valence_top_at": "zone-boundary point k = (1, 0, −0.5)", "distance_to_the_next_valence_band_eV": 0.57}, "structure": {"cell": {"a": 8.185, "b": 3.503, "c": 6.198, "beta": 103.96}, "sites": [["Au", "2a", 0, 0, 0], ["Au", "2d", 0, 0.5, 0.5], ["S", "4i", 0.1454, 0, 0.7253]], "relaxed_in": "r²SCAN+rVV10", "starting_structure": "a calculated one from the Open Quantum Materials Database"}, "ground_state": {"method": "r²SCAN+rVV10", "program": "dft", "energy_above_hull_meV_per_atom": 0, "magnetic_order": "none"}, "notes_on_the_results": {"notes": ["The gap of these bands, 0.55 eV, is well under HSE06's with spin–orbit coupling, 0.99, so a light band's mass is probably too light.", "The remaining notes are on the crystal's structure and ground state.", "At its size, the gap in r²SCAN+rVV10 is typically 20 to 40% too narrow, by our tests, and can be under half the real one."], "on_the_method": {"known_error": "These bands' gap is far from HSE06's, which our tests don't cover, and a light band's mass can then be off by a factor of two or more."}}, "run_times": {"this_property": ["r²SCAN+rVV10 single point with band energies, 6 runs (4 atoms, 240 k-points): from 7 s (bands at 160 k-points) to 32 s (bands at 320 k-points) on 4 vCPUs, summing to 2.1 min.", "BoltzTraP2, band interpolation and Boltzmann transport (4 atoms, 2 bands, 663 irreducible k-points): 13 s on 4 vCPUs (AMD EPYC).", "Together these used 9.2 vCPU-minutes."]}}